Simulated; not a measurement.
{"formula": "AgCuS", "space_group": "Pnma", "property": "barrier to an ion's migration", "of": {"ion": "Ag", "charge": 1, "mechanism": "interstitial", "path": "the easiest"}, "method": {"name": "HSE06 in a supercell, on paths from nudged elastic bands in the learned potential PET-MAD", "program": "The DFT code, with UPET 0.3.1 and ASE 3.30 for the paths", "known_error": "In our tests on 21 barriers of charged defects in insulators, nearly all of them vacancies, HSE06 missed the measured one by 0.16 eV on average and was too low in 17, where r²SCAN missed by 0.13 eV."}, "notes": ["The barrier is the least energy, above the lowest form of one isolated interstitial, at which the hops that were found join into an endless path. The energy to make the interstitial, its binding to other defects, and zero-point motion are left out.", "The supercell has 48 atoms and repeats every 10.3 Å, with the crystal's lattice held. The interstitial is made by adding Ag⁺, against a uniform background charge, so no polaron goes with it. The lattice is r²SCAN's, and HSE06's own could give another barrier. The potential has no notion of charge, so its own energies may be those of another charge.", "The potential's own figures, the hops' lengths and the size corrections come from structures that the learned potential PET-MAD relaxed and DFT didn't. The potential was trained on r²SCAN, and has no notion of charge.", "Each energy has its own size correction, for the strain between the defect and its periodic copies, which the potential finds in a cell of 288 atoms.", "HSE06 samples the supercell's whole zone with a mesh of 9 k-points.", "The search follows a limited number of forms and hops, and can miss a lower path.", "Fixed settings of the search for hops, unless a run says otherwise: BFGS relaxes the defect's forms to 0.015 eV/Å or for 150 steps, whichever comes first. Each hop is first relaxed halfway along, in up to 5 of the roomiest ways past the atoms in between. Only hops that may bear on a barrier, and a few more, get a band, by one of those ways. Another way gets one only if its middle lies below that band's top, so a lower way can be missed. A band starts with 5 to 9 images between its ends, and has springs of 1 eV/Å² and the improved tangent. FIRE moves it to 0.3 eV/Å or for 25 steps, and then, with its top image climbing and looser limits for the others, to 0.04 eV/Å or for 80 steps. A band that passes a resting place is split there. A top image that hasn't settled is then moved on its own, by BFGS. A hop is given up if its ends relax to other places, if over 0.12 eV/Å is left on its top image, or if an atom jumps over 2.2 Å between images. In a larger cell BFGS relaxes each form and saddle to 0.01 eV/Å or for 110 steps, with a saddle kept from moving along its unstable mode, or along its band if none is found. It counts as lost there if its fastest atom's distance to one of its 4 nearest neighbours changes by over 0.3 Å. Any band still running 120 minutes into the search is stopped, and so is any relaxation at 180 minutes.", "Fixed settings of the denser bands in PET-MAD: up to 12 hops that still have no saddle, and may decide the easiest path or the barrier that was asked for, get such bands from two starts, and keep the lower. Those have 7 to 35 images between their ends, whatever number the run has set, and springs of 5 eV/Å². FIRE moves them whole for up to 250 steps, and only then do their top images climb, by BFGS. They are given up 220 minutes into the search, and in this potential the search's other two limits on time are 180 minutes longer than usual.", "Fixed settings of DFT's correction of a hop: it takes up to 10 quasi-Newton steps, which start from the potential's force constants and move no atom over 0.2 Å. They end once the next is predicted to change the energy by under 0.02 eV, or 0.06 after the last that is allowed, and that change is added. A saddle whose first forces reach 0.15 eV/Å (rms) is also tested by a step off it, if any step is left. HSE06 takes its own such steps after the semilocal functional's, from that one's geometry and force constants wherever it has settled the cell.", "The remaining notes are on the crystal's structure and ground state.", "A measured crystal that otherwise matches it is reported with a distortion to a lower symmetry, which the calculated one lacks.", "r²SCAN puts Cu's and Ag's filled d levels too high, so such a compound's gap is typically 0.6 to 1.1 eV too narrow, and can close."], "caution": "Some of these results are doubtful; see the notes after them.", "values": {"barrier_eV": 0.03, "path_crosses_the_crystal": "along b", "hops_calculated_in_DFT": [{"between": "form A and form B", "length_Å": 1.03, "saddle_above_the_lowest_form_eV": 0.03}], "energy_above_the_lowest_form_eV": {"form A": 0.0, "form B": 0.03}, "neighbours_of_the_moving_ion": {"at_the_limiting_saddle": "3 S at 2.40 to 2.67 Å and 2 Cu at 2.59 to 2.89 Å", "nearest_other_atom_there": "Ag at 2.80 Å", "nearest_S_there_had_they_not_moved": "2.17 to 2.62 Å"}, "size_correction_in_the_barrier_eV": -0.01, "by_the_learned_potential_alone": {"barrier_eV": 0.07, "energies_along_the_limiting_hop_without_size_correction_eV": [0.0, 0.01, 0.04, 0.06, 0.08, 0.08, 0.08], "limiting_hop_bows_by_Å": 0.0}}, "structure": {"cell": {"a": 8.156, "b": 3.98, "c": 6.577}, "sites": [["Ag", "4c", 0.0127, 0.25, 0.1787], ["Cu", "4c", 0.24, 0.25, 0.8015], ["S", "4c", 0.2268, 0.25, 0.4519]], "relaxed_in": "r²SCAN", "starting_structure": "a measured one from the Crystallography Open Database"}, "ground_state": {"method": "r²SCAN", "program": "dft", "energy_above_hull_meV_per_atom": 17, "magnetic_order": "none"}, "notes_on_the_results": {"notes": ["As the potential relaxes it, without DFT, the interstitial can rest in several forms. Form A is at (0.00, 0.00, 0.50), with 2 S at 2.40 Å, 4 Cu at 2.70 to 3.04 Å and 2 Ag at 2.84 Å. Form B, which is 0.07 eV higher, is at (0.03, 0.75, 0.46), with 3 S at 2.41 to 2.67 Å, 2 Cu at 2.57 to 2.84 Å and 3 Ag at 2.83 to 2.92 Å.", "For comparison, r²SCAN by the DFT code puts the limiting saddle 0.05 eV above the same form of the interstitial, with the same correction for the cell's size, where HSE06 has 0.03. r²SCAN's forces were already small for the interstitial, which it left as the potential had relaxed it.", "On the interstitial as the potential had relaxed it, HSE06 found forces of 0.11 eV/Å (rms), and took 1 step, which moved atoms by up to 0.14 Å. On the saddle as r²SCAN had relaxed it, HSE06 found forces of 0.07 eV/Å (rms), and took 1 step, which moved atoms by up to 0.13 Å.", "Of 40 candidate hops, the potential has a finished band for 32. With no correction for the cell's size, it has the limiting hop's top at 0.08 eV. The lowest hops that this calculation left to the potential are one from form A to form B, in which 2 atoms move together, by 4.55 and 2.74 Å, with its top at 0.32 eV; one from form B to form B, in which 2 atoms move together, by 4.19 and 2.42 Å, at 0.32 eV; one from form A to form A, in which 2 atoms move together, by 4.55 and 2.35 Å, at 0.32 eV. Those with no finished band include one from form A to form B, in which 2 atoms move, by 4.46 and 2.42 Å, whose roughly relaxed middle lies at 0.22 eV.", "HSE06's barrier was sought only for the easiest path. In the semilocal functional, the easiest path takes 0.05 eV, and joining hops into one network in all three directions takes 0.67 eV without a size correction, by a calculation that rests partly on structures which only the potential relaxed. As the potential relaxes it, the path of the 0.67 eV hop bows 2.1 Å, so there may be other ways between its ends, which weren't followed.", "In the supercell the potential has 0.08 eV for the saddle that limits its own easiest path, and on the same structures, with no atom moved, a second potential, PET-OMat, has 0.03 eV.", "The remaining notes are on the crystal's structure and ground state.", "The crystal's relaxation began in space group Pmc2_1 with 12 atoms in the primitive cell, and ended within 0.03 Å of the higher symmetry of space group Pnma."]}, "run_times": {"this_property": ["HSE06 single point (12 atoms, 45 k-points): 16 s on 16 vCPUs (AMD EPYC).", "HSE06 single point, 6 runs (49 atoms, 9 k-points, charged cell): 58 to 68 s each on 32 vCPUs (AMD EPYC), summing to 6.2 min.", "r²SCAN single point (12 atoms, 45 k-points): 13 s on 4 vCPUs (AMD EPYC).", "r²SCAN single point, 5 runs (49 atoms, 9 k-points, charged cell): 10 to 22 s each on 16 vCPUs (AMD EPYC), summing to 86 s.", "The learned potential PET-MAD, relaxations and nudged elastic bands for an interstitial's hops, then single points of the smaller cell in PET-OMat (49 atoms, at least 32 paths, minima and saddles relaxed again with 289 atoms): 57 min on 16 vCPUs (AMD EPYC).", "The learned potential PET-MAD, finite-difference Hessian to precondition DFT's steps, 3 runs (49 atoms): 26 to 28 s each on 4 vCPUs (Intel Xeon), summing to 82 s.", "Together these used 19 vCPU-hours."]}}